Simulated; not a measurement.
{"material": "Mo₂B on GaN(10-10)", "family": "contacts to nitride semiconductors", "design": {"semiconductor": "GaN", "face": "(10-10)", "contact": "Mo2B"}, "name": "Mo₂B on GaN(10-10)", "semiconductor": "GaN", "semiconductor_face": "(10-10)", "contact": "Mo2B", "contact_structure": "relaxed from COD 1511240", "contact_space_group": "I4/mcm", "spin": "none, so any magnetic order is left out", "terminating_element": null, "segregated_element": null, "method": "Periodic cells of alternating semiconductor and contact, each with two interfaces and its own orientation of the contact, which takes the strain. The learned potential PET-MAD chose each cell's endings and arrangement. Our DFT code then relaxed all but the semiconductor's middle in r²SCAN (PAW, 480 eV). A barrier joins r²SCAN's Fermi level to the bulk's HSE06 band edges through the electrostatic potential in that middle, with spin–orbit coupling in the valence edge. It and the interface energy are means of the cell's two interfaces. The interface energy is against the bulk semiconductor and the strained contact, whose strain energy is the learned potential's, at the chemical potentials given, which are in the middle of any range that is left free, and against the pure element for any added atoms. That with no reservoir has each cell at the potentials that favour it least, of those that the two crystals allow. A relaxation has settled once its forces are under 0.12 eV/Å and the next step promises under 0.03 eV, or once they are under 0.35 eV/Å and two steps have gained under 0.03 eV.", "check_against_measurements": {"summary": "This method failed its comparison with measurements on such contacts. Against published electron barriers of 13 contacts on GaN and AlN, it was 1.16 eV off (root mean square), though studies of n-type and p-type layers differ by more than that among themselves. Within one study, the difference between two contacts was 1.00 eV off, which is worse than the 0.42 eV of predicting none. AlGaN₂, BN, most compounds and interface energies are unchecked. That comparison came before the search was made to favour stoichiometric faces, and a rerun of most of its cases was still worse than predicting none. The calculated gaps of GaN and AlN are 3.15 and 5.61 eV, against a measured 3.43 (Liu et al., MRS Proceedings) and 6.02 (Physical Review B 82, 075208, 2010). So these values are this method's, and aren't known to be a real contact's.", "properties": {}}, "notes": ["with one cell, the barrier is that of the arrangement found, and another search could give a different one", "every interface is clean and at 0 K; the search lets the outer 3 to 4 Å of each crystal mix, which for a reactive metal can take up most or all of the contact, as that may be only 11 Å thick", "the search is short and can miss the lowest arrangement, and the barriers have no image lowering or band bending", "the k-mesh is shifted to leave out the zone's centre, so states at a band's very edge aren't sampled; a negative barrier means that the Fermi level lies in the band, and its size is rough", "VASP supplied the band edges' small steps from the k-mesh to the true extrema, and the spin–orbit shift", "in choosing the cells, any more or less N than a stoichiometric face has was priced at whichever end of the semiconductor's range of chemical potentials favours it least"], "electron_barrier_eV": 0.81, "hole_barrier_eV": 2.35, "hse06_band_gap_eV": 3.15, "interface_energy_J_per_m2": 2.11, "interface_energy_with_no_reservoir_J_per_m2": 2.27, "values_are": "means over the cells", "cells_without_a_result": 0, "barrier_standard_error_eV": 0.27, "barrier_standard_error_is": "from the 0.27 eV by which such a contact's cells usually scatter", "chemical_potentials_against_the_elements_eV": {"Ga": -0.65, "N": -0.65, "Mo": -0.25, "B": -0.49}, "cells": [{"contact_face": "(100)", "contact_strains_percent": [0.7, -6.2], "area_angstrom2": 49.7, "formula": "B18Ga48Mo40N48", "electron_barrier_eV": 0.81, "hole_barrier_eV": 2.35, "interface_energy_J_per_m2": 2.11, "k_mesh": [6, 4, 1], "largest_force_eV_per_angstrom": 0.061, "relaxation_settled": true, "thickest_mixed_layer_angstrom": 0.0, "contact_atoms": 58, "contact_atoms_over_3.6_angstrom_from_the_semiconductors": 38, "structure_from_the_learned_potential": {"lattice_angstrom": [[0.0, 5.194, 0.0], [-9.565, 0.0, 0.0], [-1.584, 0.006, 36.596]], "species": ["Mo", "Mo", "Mo", "Mo", "B", "B", "B", "B", "Mo", "Mo", "Mo", "Mo", "Mo", "Mo", "Mo", "Mo", "B", "N", "Ga", "Ga", "Ga", "N", "N", "Ga", "N", "N", "N", "Ga", "Ga", "N", "N", "Ga", "Ga", "Ga", "N", "N", "Ga", "Ga", "N", "N", "Ga", "N", "N", "N", "Ga", "Ga", "Ga", "Ga", "N", "Ga", "N", "Ga", "N", "Ga", "N", "Ga", "N", "Ga", "N", "Ga", "N", "Ga", "N", "Ga", "N", "Ga", "N", "Ga", "N", "Ga", "N", "Ga", "N", "Ga", "N", "Ga", "N", "Ga", "N", "Ga", "N", "Ga", "N", "Ga", "N", "Ga", "N", "Ga", "N", "Ga", "N", "Ga", "N", "Ga", "N", "N", "Ga", "Ga", "Ga", "N", "N", "Ga", "Ga", "N", "N", "N", "Ga", "N", "N", "Ga", "Ga", "Ga", "N", "B", "Mo", "Mo", "Mo", "Mo", "Mo", "Mo", "Mo", "Mo", "B", "B", "B", "B", "Mo", "Mo", "Mo", "Mo", "Mo", "Mo", "Mo", "Mo", "B", "B", "B", "B", "Mo", "Mo", "Mo", "Mo", "Mo", "Mo", "Mo", "Mo", "B", "B", "B", "B", "Mo", "Mo", "Mo", "Mo"], "cartesian_positions_angstrom": [[-5.04, 1.689, -16.496], [-2.628, 3.445, -16.354], [-7.425, 3.436, -16.346], [-0.24, 1.678, -16.372], [-6.049, 5.104, -15.492], [-4.05, 5.093, -15.477], [-8.825, 5.071, -15.386], [-1.192, 5.054, -15.388], [-2.67, 1.582, -14.643], [-7.384, 1.629, -14.6], [-5.058, 3.315, -14.505], [-0.186, 3.194, -14.28], [-2.641, 4.288, -13.686], [-7.392, 4.419, -13.644], [-5.009, 0.766, -13.595], [-0.244, 0.652, -13.429], [-3.218, 0.662, -12.217], [-8.151, 0.521, -12.097], [-8.15, 2.507, -12.022], [-1.534, 2.7, -11.984], [-4.529, 3.038, -11.962], [-1.829, 0.548, -11.909], [-4.465, 0.997, -11.636], [-7.993, 5.144, -10.223], [-7.997, 3.174, -10.193], [-1.576, 3.183, -10.105], [-4.769, 3.352, -10.082], [-1.6, 5.142, -10.042], [-4.778, 0.086, -9.966], [-6.442, 0.65, -9.229], [-9.549, 0.594, -9.225], [-6.391, 2.605, -9.244], [-9.553, 2.542, -9.182], [-3.182, 2.598, -9.16], [-3.154, 0.651, -9.104], [-6.384, 3.233, -7.401], [-6.399, 5.192, -7.361], [-9.556, 5.173, -7.354], [-9.561, 3.217, -7.37], [-3.184, 3.238, -7.339], [-3.179, 5.19, -7.286], [-4.804, 0.639, -6.442], [-7.976, 0.635, -6.442], [-1.572, 0.633, -6.424], [-4.795, 2.598, -6.439], [-7.965, 2.591, -6.438], [-1.587, 2.587, -6.423], [-4.788, 0.001, -4.591], [-4.786, 3.239, -4.608], [-1.588, -0.002, -4.582], [-1.593, 3.238, -4.6], [-7.971, -0.0, -4.592], [-7.97, 3.237, -4.61], [-6.377, 2.599, -3.682], [-6.377, 0.642, -3.682], [-3.188, 2.599, -3.682], [-3.188, 0.642, -3.682], [0.0, 2.599, -3.682], [0.0, 0.642, -3.682], [-3.188, 0.002, -1.841], [-3.188, 3.239, -1.841], [0.0, 0.002, -1.841], [0.0, 3.239, -1.841], [-6.377, 0.002, -1.841], [-6.377, 3.239, -1.841], [-4.783, 2.599, -0.92], [-4.783, 0.642, -0.92], [-1.594, 2.599, -0.92], [-1.594, 0.642, -0.92], [-7.971, 2.599, -0.92], [-7.971, 0.642, -0.92], [-1.594, 0.002, 0.92], [-1.594, 3.239, 0.92], [-7.971, 0.002, 0.92], [-7.971, 3.239, 0.92], [-4.783, 0.002, 0.92], [-4.783, 3.239, 0.92], [-3.188, 2.599, 1.841], [-3.188, 0.642, 1.841], [0.0, 2.599, 1.841], [0.0, 0.642, 1.841], [-6.377, 2.599, 1.841], [-6.377, 0.642, 1.841], [0.0, 0.002, 3.682], [0.0, 3.239, 3.682], [-6.377, 0.002, 3.682], [-6.377, 3.239, 3.682], [-3.188, 0.002, 3.682], [-3.188, 3.239, 3.682], [-1.588, 2.592, 4.598], [-1.592, 0.633, 4.616], [-7.985, 2.605, 4.601], [-7.975, 0.644, 4.638], [-4.777, 2.597, 4.549], [-4.782, 0.65, 4.594], [-4.748, 3.264, 6.359], [-1.581, 5.155, 6.429], [-4.779, 5.21, 6.417], [-7.984, 5.217, 6.484], [-8.033, 3.261, 6.468], [-1.577, 3.206, 6.469], [-6.374, 2.7, 7.219], [-3.192, 2.564, 7.292], [-6.368, 0.771, 7.334], [-3.168, 0.605, 7.354], [-0.025, 0.594, 7.436], [-0.019, 2.564, 7.467], [-6.059, 3.61, 8.887], [-3.421, 3.168, 9.16], [-6.123, 0.458, 9.212], [-3.121, 0.123, 9.231], [-0.175, 5.122, 9.268], [-0.177, 3.135, 9.337], [-4.812, 3.271, 9.465], [-1.836, 3.272, 10.677], [-6.599, 3.382, 10.852], [-8.984, 1.848, 10.89], [-4.233, 1.71, 10.934], [-1.776, 0.616, 11.52], [-6.651, 0.74, 11.756], [-8.976, 4.248, 11.853], [-4.258, 4.201, 11.892], [-2.784, 2.472, 12.634], [-0.846, 2.489, 12.632], [-5.625, 2.511, 12.728], [-7.648, 2.524, 12.744], [-1.828, 4.29, 13.608], [-9.015, 0.853, 13.604], [-4.212, 0.862, 13.611], [-6.626, 4.298, 13.734], [-1.828, 1.64, 14.571], [-6.616, 1.63, 14.635], [-9.028, 3.388, 14.503], [-4.208, 3.377, 14.492], [-3.081, 5.124, 15.494], [-7.927, 5.128, 15.523], [-0.587, 5.127, 15.5], [-5.3, 5.127, 15.517], [-4.204, 1.684, 16.459], [-9.022, 1.684, 16.454], [-1.834, 3.412, 16.472], [-6.612, 3.432, 16.484], [-4.204, 4.293, 17.37], [-9.021, 4.293, 17.373], [-1.832, 0.83, 17.396], [-6.612, 0.847, 17.376], [-5.255, 2.526, 18.332], [-0.521, 2.527, 18.35], [-3.14, 2.523, 18.356], [-7.97, 2.527, 18.325], [-6.614, 4.209, 19.203], [-1.826, 4.212, 19.269], [-4.207, 0.762, 19.362], [-9.022, 0.772, 19.35]]}, "structure_relaxed_in_r2scan": {"lattice_angstrom": [[0.0, 5.194, 0.0], [-9.565, 0.0, 0.0], [-1.592, -0.005, 36.646]], "species": ["Mo", "Mo", "Mo", "Mo", "B", "B", "B", "B", "Mo", "Mo", "Mo", "Mo", "Mo", "Mo", "Mo", "Mo", "B", "N", "Ga", "Ga", "Ga", "N", "N", "Ga", "N", "N", "N", "Ga", "Ga", "N", "N", "Ga", "Ga", "Ga", "N", "N", "Ga", "Ga", "N", "N", "Ga", "N", "N", "N", "Ga", "Ga", "Ga", "Ga", "N", "Ga", "N", "Ga", "N", "Ga", "N", "Ga", "N", "Ga", "N", "Ga", "N", "Ga", "N", "Ga", "N", "Ga", "N", "Ga", "N", "Ga", "N", "Ga", "N", "Ga", "N", "Ga", "N", "Ga", "N", "Ga", "N", "Ga", "N", "Ga", "N", "Ga", "N", "Ga", "N", "Ga", "N", "Ga", "N", "Ga", "N", "N", "Ga", "Ga", "Ga", "N", "N", "Ga", "Ga", "N", "N", "N", "Ga", "N", "N", "Ga", "Ga", "Ga", "N", "B", "Mo", "Mo", "Mo", "Mo", "Mo", "Mo", "Mo", "Mo", "B", "B", "B", "B", "Mo", "Mo", "Mo", "Mo", "Mo", "Mo", "Mo", "Mo", "B", "B", "B", "B", "Mo", "Mo", "Mo", "Mo", "Mo", "Mo", "Mo", "Mo", "B", "B", "B", "B", "Mo", "Mo", "Mo", "Mo"], "cartesian_positions_angstrom": [[-5.029, 1.709, -16.516], [-2.623, 3.472, -16.349], [-7.408, 3.434, -16.36], [-0.214, 1.692, -16.39], [-6.071, 5.136, -15.513], [-4.049, 5.126, -15.492], [-8.816, 5.07, -15.38], [-1.188, 5.076, -15.377], [-2.689, 1.586, -14.606], [-7.381, 1.639, -14.563], [-5.062, 3.362, -14.517], [-0.231, 3.211, -14.283], [-2.629, 4.246, -13.699], [-7.411, 4.355, -13.675], [-5.022, 0.757, -13.587], [-0.246, 0.659, -13.428], [-3.122, 0.916, -12.314], [-8.168, 0.482, -12.079], [-8.159, 2.499, -12.032], [-1.503, 2.712, -11.97], [-4.593, 3.068, -12.0], [-1.797, 0.548, -11.875], [-4.429, 0.969, -11.686], [-8.004, 5.142, -10.223], [-8.005, 3.18, -10.169], [-1.571, 3.209, -10.074], [-4.772, 3.347, -10.085], [-1.603, 5.158, -10.037], [-4.764, 0.087, -10.003], [-6.428, 0.654, -9.237], [-9.552, 0.606, -9.2], [-6.394, 2.61, -9.258], [-9.551, 2.556, -9.175], [-3.184, 2.614, -9.178], [-3.162, 0.668, -9.1], [-6.384, 3.238, -7.392], [-6.395, 5.197, -7.383], [-9.557, 5.179, -7.354], [-9.561, 3.225, -7.346], [-3.186, 3.245, -7.334], [-3.184, 5.197, -7.298], [-4.805, 0.645, -6.438], [-7.97, 0.638, -6.438], [-1.576, 0.638, -6.417], [-4.795, 2.602, -6.448], [-7.962, 2.594, -6.442], [-1.59, 2.592, -6.428], [-4.789, 0.002, -4.599], [-4.786, 3.239, -4.603], [-1.59, -0.002, -4.588], [-1.594, 3.238, -4.592], [-7.97, -0.0, -4.6], [-7.968, 3.237, -4.601], [-6.377, 2.599, -3.682], [-6.377, 0.642, -3.682], [-3.188, 2.599, -3.682], [-3.188, 0.642, -3.682], [0.0, 2.599, -3.682], [0.0, 0.642, -3.682], [-3.188, 0.002, -1.841], [-3.188, 3.239, -1.841], [0.0, 0.002, -1.841], [0.0, 3.239, -1.841], [-6.377, 0.002, -1.841], [-6.377, 3.239, -1.841], [-4.783, 2.599, -0.92], [-4.783, 0.642, -0.92], [-1.594, 2.599, -0.92], [-1.594, 0.642, -0.92], [-7.971, 2.599, -0.92], [-7.971, 0.642, -0.92], [-1.594, 0.002, 0.92], [-1.594, 3.239, 0.92], [-7.971, 0.002, 0.92], [-7.971, 3.239, 0.92], [-4.783, 0.002, 0.92], [-4.783, 3.239, 0.92], [-3.188, 2.599, 1.841], [-3.188, 0.642, 1.841], [0.0, 2.599, 1.841], [0.0, 0.642, 1.841], [-6.377, 2.599, 1.841], [-6.377, 0.642, 1.841], [0.0, 0.002, 3.682], [0.0, 3.239, 3.682], [-6.377, 0.002, 3.682], [-6.377, 3.239, 3.682], [-3.188, 0.002, 3.682], [-3.188, 3.239, 3.682], [-1.589, 2.588, 4.6], [-1.591, 0.633, 4.592], [-7.983, 2.601, 4.618], [-7.974, 0.64, 4.625], [-4.779, 2.596, 4.559], [-4.782, 0.648, 4.586], [-4.758, 3.264, 6.356], [-1.58, 5.155, 6.422], [-4.78, 5.21, 6.43], [-7.988, 5.208, 6.493], [-8.021, 3.251, 6.475], [-1.581, 3.205, 6.446], [-6.363, 2.684, 7.252], [-3.196, 2.561, 7.286], [-6.369, 0.75, 7.33], [-3.164, 0.612, 7.322], [-0.031, 0.583, 7.411], [-0.031, 2.546, 7.464], [-6.025, 3.567, 8.932], [-3.392, 3.145, 9.124], [-6.192, 0.471, 9.246], [-3.096, 0.114, 9.217], [-0.182, 5.095, 9.276], [-0.196, 3.078, 9.321], [-4.718, 3.513, 9.561], [-1.837, 3.256, 10.672], [-6.616, 3.354, 10.834], [-9.003, 1.76, 10.92], [-4.221, 1.65, 10.945], [-1.823, 0.614, 11.528], [-6.655, 0.765, 11.763], [-8.972, 4.236, 11.812], [-4.281, 4.185, 11.851], [-2.782, 2.478, 12.622], [-0.843, 2.473, 12.625], [-5.639, 2.528, 12.736], [-7.664, 2.539, 12.759], [-1.806, 4.289, 13.634], [-9.0, 0.838, 13.608], [-4.215, 0.874, 13.597], [-6.62, 4.305, 13.76], [-1.824, 1.65, 14.57], [-6.615, 1.636, 14.661], [-9.031, 3.39, 14.506], [-4.196, 3.375, 14.478], [-3.134, 5.139, 15.495], [-7.936, 5.134, 15.545], [-0.553, 5.14, 15.521], [-5.256, 5.136, 15.512], [-4.21, 1.714, 16.487], [-9.016, 1.702, 16.478], [-1.838, 3.439, 16.508], [-6.602, 3.462, 16.523], [-4.21, 4.312, 17.4], [-9.016, 4.302, 17.407], [-1.838, 0.845, 17.389], [-6.601, 0.867, 17.372], [-5.246, 2.537, 18.38], [-0.537, 2.542, 18.37], [-3.146, 2.54, 18.397], [-7.949, 2.535, 18.346], [-6.615, 4.226, 19.23], [-1.823, 4.239, 19.321], [-4.197, 0.773, 19.413], [-9.03, 0.787, 19.386]]}}], "notes_on_the_results": {"notes": ["the search could add or remove atoms at the chemical potentials given, as if from a reservoir, and the interface energy includes what that gained; had the two crystals been their only source, with pure elements left over, the same cells would give 2.27 J/m², or less if those elements reacted in turn"]}, "run_times": ["structure search with the learned potential PET-MAD (154 atoms): 750 s on 16 vCPUs (AMD EPYC).", "r²SCAN relaxation in our DFT code (154 atoms): 385 s on 16 vCPUs (AMD EPYC).", "r²SCAN single point in our DFT code (154 atoms): 1,032 s on 16 vCPUs (AMD EPYC)."]}